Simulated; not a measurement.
{"fragment": "Zn(Me-amd)(C2H5)", "formula": "ZnC6H14N2", "abbreviations": {"Me-amd": "N,N'-dimethylacetamidinate, C4H9N2"}, "face": "Co(0001)", "about": "Part of a network of reactions for the thermal atomic layer deposition of Co on itself. The slab was cut from the crystal at rev-vdW-DF2's lattice (a = 2.478, c = 4.003 Å), and is 6.0 Å thick, with its lowest 50% of atoms held. It's a magnet in rev-vdW-DF2, with up to 1.7 μB on an atom, and the learned potentials that proposed its structures take no spin. In rev-vdW-DF2's tests of this slab with Cl, CO and an adatom, a finer k-mesh than the energies' moved an energy of adsorption by up to 0.02 eV (1.2%), a wider cell (where the site was the same) by 0.01 eV (0.7%), and more held layers by 0.02 eV (0.9%), where the percentages are of those energies' mean size. r²SCAN+rVV10 makes the clean slab a stronger magnet than rev-vdW-DF2 does (1.80 μB an atom against 1.67), and can stand apart on it: counted from CH₄ and H₂, it puts a C atom 0.67 eV higher, against at most 0.13 on the pure metals without spin.", "method": "Plane-wave PAW DFT. rev-vdW-DF2 made the structures and vibrations, from starts that learned potentials proposed, and r²SCAN+rVV10, optB88-vdW and RPBE are single points on those structures. optB88-vdW is close kin to rev-vdW-DF2, so their agreement shows little, and RPBE has no dispersion, so it binds large fragments too weakly. A star marks what is adsorbed. Each fragment is alone in its cell on a clean face, where a film that grows is crowded and rough. Energies are electronic, with no zero-point energy unless they say so. The slab is Co64, with its lowest 32 atoms held, in a cell of 0.85 nm² by 25 Å, with a dipole correction. Its k-mesh is 2×2 shifted for structures and 3×3 shifted for energies, which are extrapolated from a Gaussian smearing of 0.2 eV. Each energy had a search for lower electronic states. rev-vdW-DF2's also tested for a magnet, and the other methods have spin only where it found one. Free molecules and solids were relaxed in rev-vdW-DF2 too, in cells and meshes of their own, and each method has one cutoff for them and the slab. Atoms count as bonded within 1.22 times the sum of their covalent radii plus 0.1 Å, and hollows of different stacking aren't told apart. Wavenumbers are with the slab held still, so by the reduced mass the stretch of a bond to one of its atoms is too low, by up to about half where that atom is much the lighter.", "search": "The learned potential PET-MAD relaxed 112 starts, which were made by docking it at random sites. It then tried 96 changes to the lowest. Another learned potential relaxed 144 more starts. DFT relaxed 5 of the proposed structures.", "known_errors": ["Against 9 binding energies of H, O and small molecules on Ru, Rh and Ir, derived from measurements, the mean absolute error was 0.33 eV (29% of the mean size) in rev-vdW-DF2, 0.49 (43%) in r²SCAN+rVV10, 0.33 (29%) in optB88-vdW and 0.29 (25%) in RPBE. In rev-vdW-DF2, all of them were too strong. RPBE's error is mostly that of NH₃ and two alkanes, which it binds too weakly or not at all. In rev-vdW-DF2, 7 differences between them of over 0.2 eV (0.61 on average) were 25% off, and 100% had the right sign. So rev-vdW-DF2 missed our pass mark (0.2 eV and 25%, with differences under 50% off and 85% right in sign). Trends between faces are barely tested. No measured case had a halogen, a precursor or a large ligand, or was on Mo or a compound.", "In all 26 whole reactions that were checked against tabulated enthalpies (of metal halides, carbonyls and RuO₄), all four methods put the way from the gaseous precursor to the film too far uphill, by a mean 1.6 to 1.9 eV a molecule (47% to 57% of the mean size). Their spread doesn't show this error, and how it's shared among the steps is unknown.", "A random 75 early fragments were searched again, about three times as hard and from another seed. In rev-vdW-DF2 that found a state over 0.1 eV lower (3% of a mean formation energy) in 6 of them, by at most 0.8 eV. The larger ones among them had had about 50 to 65 starts on PET-MAD, where later ones have 112."], "first_starts_that_became_something_else_on_PET-MAD": {"Zn(C2H5)* + Me-amd*": 43, "Zn(Me-amd)* + C2H5*": 11, "Zn(CH3NC(CH2)NCH3)(C2H5)* + H*": 7, "Zn(Me-amd)* + CH3C* + 2 H*": 2, "others": 1}, "outcome": "No minimum was found in which it stays whole. In rev-vdW-DF2 the lowest of its starts relaxed to Zn(C2H5)* + Me-amd*.", "run_times": ["a search for a fragment's poses with the learned potential PET-MAD (87 atoms): 1,370 s on 16 vCPUs (AMD EPYC).", "relaxations with a learned potential, and not DFT (87 atoms): 37 s on one shared H100.", "rev-vdW-DF2 relaxation of a slab, 6 runs (64 to 87 atoms): 82 to 1,163 s each on 16 vCPUs (AMD EPYC, Intel Xeon).", "rev-vdW-DF2 single point on a slab, with a search for lower electronic states, 2 runs (64 atoms): 125 to 431 s each on 16 vCPUs (AMD EPYC, Intel Xeon).", "r²SCAN+rVV10 single point on a slab, with a search for lower electronic states (64 atoms): 301 s on 16 vCPUs (AMD EPYC).", "optB88-vdW single point on a slab, with a search for lower electronic states (64 atoms): 136 s on 16 vCPUs (AMD EPYC).", "RPBE single point on a slab, with a search for lower electronic states (64 atoms): 103 s on 16 vCPUs (AMD EPYC)."]}